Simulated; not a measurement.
{"formula": "MnCr2O8", "space_group": "P-3", "property": "lattice thermal conductivity", "of": {"temperature_K": 600}, "method": {"name": "the phonons' Boltzmann equation with three-phonon, four-phonon and isotope scattering but none by spins, and wave-like tunnelling between branches, on forces from r²SCAN+U+rVV10", "program": "The DFT code, phono3py 4.13 and FourPhonon 1.3, with our own scripts for the force constants", "known_error": "In our test of r²SCAN+rVV10 near 300 K on 14 crystals of layers or chains, and none of molecules, it was typically a factor of 1.4 from the measured value, and mostly too high. None of those was a metal or a magnet, or held hydrogen."}, "notes": ["The crystal is taken as perfectly ordered, and any mixing of its elements on one kind of site, as in a solid solution, would usually lower the conductivity, and greatly if their masses differ widely.", "The conductivity is a mean over directions, for the perfect lattice as it is at 0 K, whether or not that survives to this temperature.", "The force constants were fitted to the forces in 128 randomly displaced supercells, with Born charges found by perturbation theory with PBEsol+U, on the crystal as relaxed in that, with a U of 2.8 eV on Cr and 3.9 eV on Mn.", "The forces are those of the ferromagnetic state that was calculated, at 0 K. Heat that the spins carry is left out, and so is their scattering of phonons. That scattering would lower the lattice's part, above all where the spins are disordered. In our test at 300 K, MnF₂, MnO and MnTe, and NiO and Fe₂O₃ with a U, came out at 0.7 to 1.4 times their measured conductivities, but Cr₂O₃ at 3.4 times.", "The strongest bonds set the cubic forces' share, which says little of a loosely held atom.", "The carriers' medians are weighted by the heat that each mode carries, and that of the free path needn't be the product of the other two. These medians follow whichever modes still carry the heat, so more scattering can raise them.", "Branches are counted from the lowest at each wavevector.", "The phonons' mesh has 847 wavevectors, and a listed mode's share of the heat is that of all its equivalent wavevectors together. The modes nearest Γ also stand for the longer waves that the mesh misses, so their shares, and those of the lowest frequencies, depend on the mesh. The four-phonon rates are sampled at random, so the lifetime and share of a mode that is scattered mostly that way can be far off.", "Tunnelling between branches is in the conductivity, and is left out of the shares of the heat and of the medians.", "An element's sites are numbered in the order in which the structure lists them.", "The heat capacity and the diffusivity too are the vibrations' alone.", "Wavevectors q are in the reciprocal axes of the conventional cell.", "The remaining notes are on the crystal's structure and ground state.", "In our tests on oxides, the gap in r²SCAN with a U missed measured ones by 0.5 eV on average, and was about as often too wide as too narrow.", "r²SCAN+U+rVV10 can choose the wrong magnetic order, or give one to a crystal that really has none."], "caution": "Some of these results are doubtful; see the notes after them.", "structure": {"cell": {"a": 4.97, "c": 6.618}, "sites": [["Mn", "1a", 0, 0, 0], ["Cr", "2d", "1/3", "2/3", 0.247], ["O", "2d", "1/3", "2/3", 0.4831], ["O", "6g", 0.0444, 0.325, 0.1658]], "relaxed_in": "r²SCAN+U+rVV10 (U = 1.7 eV on Mn and 1 eV on Cr)", "starting_structure": "a calculated one, made by putting other elements into a structure from the Materials Project or the Crystallography Open Database and relaxing it with the learned potential PET-OMat"}, "values": {"conductivity_W_per_m_K": 2.8, "conductivity_by_axis_W_per_m_K": {"a": 3.6, "b": 3.6, "c": null}, "isotopically_pure_conductivity_W_per_m_K": 2.8, "conductivity_in_100_nm_grains_W_per_m_K": 2.3, "frequency_below_which_heat_is_carried_in_100_nm_grains_cm-1": {"50%": 72, "90%": 318}, "percent_of_heat_by_the_lowest_three_branches_in_100_nm_grains": 73, "lattice_thermal_diffusivity_mm2_per_s": 0.98, "isochoric_heat_capacity_MJ_per_m3_K": 2.86, "heat_carriers": {"median_free_path_nm": 13, "median_speed_km_per_s": 3.0, "median_lifetime_ps": 4.0, "percent_of_heat_capacity_that_carries_half_the_heat": 0.95}, "frequency_below_which_heat_is_carried_cm-1": {"50%": 61, "90%": 262}, "percent_of_heat_by_frequency_cm-1": {"0 to 50": 41, "50 to 100": 32, "100 to 150": 10, "150 to 200": 3, "200 to 250": 3, "250 to 300": 2, "300 to 350": 1, "350 to 400": 1, "400 to 450": 2, "over 450": 4}, "percent_of_heat_by_branch": {"1": 18, "2": 39, "3": 21, "4": 3, "5": 2, "6": 1, "7 to 33": 16}, "modes_that_carry_the_most_heat": [{"branch": 2, "at": "q = (1/11, 0, 0)", "equivalent_wavevectors": 6, "frequency_cm-1": 26, "speed_km_per_s": 3.8, "lifetime_ps": 31, "percent_of_heat": 7.0}, {"branch": 3, "at": "q = (1/11, 0, 0)", "equivalent_wavevectors": 6, "frequency_cm-1": 36, "speed_km_per_s": 5.1, "lifetime_ps": 14, "percent_of_heat": 5.5}, {"branch": 1, "at": "q = (1/11, 0, 0)", "equivalent_wavevectors": 6, "frequency_cm-1": 20, "speed_km_per_s": 2.9, "lifetime_ps": 21, "percent_of_heat": 2.8}, {"branch": 2, "at": "q = (0, 1/11, 1/7)", "equivalent_wavevectors": 6, "frequency_cm-1": 28, "speed_km_per_s": 3.0, "lifetime_ps": 22, "percent_of_heat": 2.7}, {"branch": 1, "at": "q = (1/11, 0, 1/7)", "equivalent_wavevectors": 6, "frequency_cm-1": 23, "speed_km_per_s": 2.7, "lifetime_ps": 22, "percent_of_heat": 2.3}, {"branch": 3, "at": "q = (1/11, 0, 1/7)", "equivalent_wavevectors": 6, "frequency_cm-1": 41, "speed_km_per_s": 4.1, "lifetime_ps": 7.8, "percent_of_heat": 1.8}, {"branch": 2, "at": "q = (1/11, 1/11, 1/7)", "equivalent_wavevectors": 6, "frequency_cm-1": 47, "speed_km_per_s": 3.7, "lifetime_ps": 11, "percent_of_heat": 1.7}, {"branch": 2, "at": "q = (1/11, 0, 1/7)", "equivalent_wavevectors": 6, "frequency_cm-1": 36, "speed_km_per_s": 3.7, "lifetime_ps": 8.6, "percent_of_heat": 1.6}], "heat_capacity_weighted_anharmonic_linewidth_percent_of_frequency": 4.7, "cubic_forces_at_classical_thermal_displacements_percent_of_harmonic": 22, "four_phonon_percent_of_heat_carrying_phonons_scattering": 20, "tunnelling_percent_of_conductivity": 17}, "ground_state": {"method": "r²SCAN+U+rVV10", "program": "dft", "energy_above_hull_meV_per_atom": 99, "magnetic_order": "ferromagnetic", "kind_of_order_is_decided_in_this_method": false}, "notes_on_the_results": {"notes": ["The lowest value by direction isn't settled, since much of it is tunnelling between modes, which this method overestimates across weakly bound layers or chains. So only the highest counts as a value.", "The conductivity would be 27% higher without four-phonon scattering, and 1% lower in the relaxation-time approximation.", "Our own correction for the longest sound waves, which phono3py's mesh samples poorly, gives 10% of the conductivity.", "The grains' walls are taken to scatter every phonon. The conductivity in grains includes 0.47 W/(m K) of tunnelling, which was calculated again with the walls' scattering added to the modes' widths.", "Tunnelling isn't calculated again for the mean values without four-phonon scattering and with one isotope of each element, but is held at 0.47 W/(m K).", "By the fitted force constants, the lowest optical mode at Γ is 96 cm⁻¹, with 80% of its kinetic energy on O (69% on O2 and 11% on O1) and 20% on Cr; and the lowest mode of the waves that double the cell, at A, is 48 cm⁻¹, moving the atoms mostly perpendicular to c, with 43% of its kinetic energy on O (38% on O2), 37% on Cr and 20% on Mn. A mode can be low because its atoms are heavy, so these shares needn't show which atom is held most loosely.", "At 600 K its phonons are strongly damped. Heat then also shifts their frequencies, which is left out, and can change the value by a third or more.", "A separate calculation of its harmonic spectrum, by frozen waves, found no imaginary mode at its own wavevectors.", "The remaining notes are on the crystal's structure and ground state.", "The magnetic order is undecided, since the lowest states are too close to rank with confidence."]}, "run_times": {"this_property": ["Drawing of randomly displaced supercells: 2 s on 4 vCPUs (AMD EPYC).", "r²SCAN+U+rVV10 single point, 132 runs (spin-polarised): from 9 s (33 atoms, 2×2×2 k-mesh) to 74 s (55 atoms, 40 k-points) on 16 vCPUs, summing to 45 min.", "PBEsol+U single point (11 atoms, 81 k-points, spin-polarised): 8 s on 4 vCPUs (AMD EPYC).", "PBEsol+U relaxation, 2 runs (11 atoms, spin-polarised): 10 s (72 k-points, 2 steps) and 26 s (81 k-points, 12 steps) on 4 vCPUs (AMD EPYC).", "PBEsol+U relaxation (11 atoms, 288 k-points, spin-polarised, 2 steps): 9 s on 16 vCPUs (AMD EPYC).", "PBEsol+U single point with band energies, 2 runs (11 atoms, 288 k-points, spin-polarised): 8 s (bands at 69 k-points) and 8 s (bands at 52 k-points) on 16 vCPUs (AMD EPYC).", "PBEsol+U single point with band energies (11 atoms, 288 k-points, bands at 21 k-points, spin-polarised): 21 s on 4 vCPUs (AMD EPYC).", "PBEsol+U DFPT permittivity and Born charges with their ground state (11 atoms, 144 k-points, further k-points of its own for the field's response, spin-polarised): 21 s on 16 vCPUs (AMD EPYC).", "phono3py and FourPhonon, phonon Boltzmann transport with three-phonon scattering and randomly sampled four-phonon processes, after a fit of force constants to given forces (11 atoms, 847 three-phonon q-points): 5.8 min on 16 vCPUs (AMD EPYC).", "Together these used 14 vCPU-hours."]}}